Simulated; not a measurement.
{"material": "HfO2 with Ba on 3.12% of the cation sites and Mo on 3.12% of the cation sites, stress-free", "series": ["Fluorite oxides with 1 Ba on cation sites and 1 Mo on cation sites, in a cell of 32 formula units, stress-free: the host changes", "HfO2 with 1 X on cation sites and 1 Mo on cation sites, in a cell of 32 formula units, stress-free: the element X changes", "HfO2 with n Ba on cation sites and n Mo on cation sites, in a cell of 32 formula units, stress-free: the number n changes"], "method": "Plane-wave PAW DFT in our DFT code, with static nuclei, in a neutral periodic cell of 32 formula units, Hf30BaMoO64. Structures were searched with the learned potential PET-MAD, which also proposed the steps, and relaxed on r²SCAN+rVV10's forces at the k-point (¼, ¼, ¼). Values in r²SCAN, PBEsol and LDA are each relaxed again in that functional, on its own lattice, and HSE06's are single points on the r²SCAN+rVV10 structures. Energies, gaps and charges are taken on four k-points that include Γ, after a search for lower electronic states, which also tries spin in the main method, and in the others if the gap is narrow. A gap is between the last filled and the first empty level there, a defect's included. The smooth cutoff is centred at 570 eV, or 510 eV in HSE06. The cell's edges are free and its angles held, but for the monoclinic phase's own. The polar phase's long axis is a, its polar and spacer layers alternate along b, and its polar axis is c. Space groups are those of the pure oxides. Each phase was tested for a plateau by relaxing its atoms further, towards 0.001 eV/Å, and then its cell if they moved, and any fall of over 0.5 meV per formula unit was kept. The cations are in one fixed quasi-random arrangement. Coordinations are Hoppe's effective ones, with their weighted bond lengths. The search for the tetragonal phase leans against forms in which Hf and Zr lose their eighth bond, and of two searches for a sevenfold phase, one that keeps it whole is preferred to one that half collapses. Two cells' levels are lined up by the mean electrostatic potential at their O atoms. There is no vibrational, surface or interface energy.", "known_errors": ["The checks against measurements give mean differences, for r²SCAN+rVV10 unless another method is named. Our marks were set beforehand. A value's is in brackets, and changes between compositions or stresses have to be within 50% of their size, with 80% going the right way.", "The polar phase's lattice constants, against measured ones of HfO2 with Ce, Y or Zr and of ZrO2: 0.6% off on 16 values (mark 1%). This met our marks.", "The HSE06 gap, against a film of Hf0.5Zr0.5O2: 6% too high on 1 value (mark 10%). This met our marks.", "The tetragonal phase's energy over the monoclinic's at 0 K, against the heats of that change in hot HfO2 and ZrO2: 28% too high on 2 values (mark 30%); the change is 98% off. This missed our marks.", "Whether the dopants with which one lab found a high remanent polarisation (Y, La, Sr, Ba, Nd, Sm and Er) favour polar over monoclinic HfO2, at 6.25%, more than those with a low one (Al, Ga, In, Mg, Co and Ni): 42 of 42 pairs go the right way. This met our marks. The order within either group wasn't tested.", "Which way HfO2's phases move with more Y, Sr, Ba, Mg or Ce, against experiment: 5 of 6 go the right way. This met our marks. The wrong one is Mg's.", "Other dopants weren't checked, nor the effects of vacancies or strain.", "VASP's r²SCAN+rVV10 differs by 6% on 23 energies (of 36 meV per formula unit on average).", "In undoped crystals, on 33 energies (of 47 meV per formula unit on average), the differences from the RPA are 6% for r²SCAN+rVV10, 33% for r²SCAN, 13% for PBEsol, 35% for LDA and 50% for HSE06.", "A doped cell's stress-free phases are searched twice, the second time harder. So a lower form may remain.", "Another quasi-random arrangement of the dopants changed 84 energies between phases by 24% on average, and 28 meV per formula unit at most."], "doubts": ["Some of these results are doubtful; see the notes after them."], "energy_over_the_polar_phase_meV_per_formula_unit": {"monoclinic (P2₁/c)": {"r²SCAN+rVV10": -31.2, "r²SCAN": -44.9, "PBEsol": -46.5, "LDA": -37.6, "HSE06": -50.3, "methods_agree_on_the_sign": "yes"}, "antipolar orthorhombic (Pbca)": {"r²SCAN+rVV10": -23.1, "r²SCAN": -17.0, "PBEsol": -19.4, "LDA": -23.4, "HSE06": -13.2, "methods_agree_on_the_sign": "yes"}, "tetragonal (P4₂/nmc)": {"r²SCAN+rVV10": 37.7, "r²SCAN": 35.8, "PBEsol": 35.0, "LDA": 35.3, "HSE06": 27.7, "methods_agree_on_the_sign": "yes"}, "non-polar orthorhombic (Pbcn)": {"r²SCAN+rVV10": 32.0, "r²SCAN": -8.7, "PBEsol": 29.7, "HSE06": -31.3, "methods_agree_on_the_sign": "no among these, but there is no value in LDA"}}, "lowest_of_these": {"r²SCAN+rVV10": "monoclinic", "r²SCAN": "monoclinic", "PBEsol": "monoclinic", "LDA": "monoclinic", "HSE06": "monoclinic"}, "r²SCAN+rVV10_over_the_polar_phase_in_two_other_quasi_random_arrangements_searched_once_meV_per_formula_unit": [{"monoclinic": -35.0, "antipolar": -24.5, "tetragonal": 20.8, "Pbcn": 21.6}, {"monoclinic": -41.6, "antipolar": -21.5, "tetragonal": 32.8, "Pbcn": 19.4}], "changes": {"from": "HfO2, stress-free", "the monoclinic (P2₁/c) phase's energy over the polar phase's, in meV per formula unit": {"r²SCAN+rVV10": 13.0, "r²SCAN": 16.8, "PBEsol": 14.3, "LDA": 12.0, "HSE06": 19.0, "methods_agree_on_the_sign": "yes"}, "the antipolar orthorhombic (Pbca) phase's energy over the polar phase's, in meV per formula unit": {"r²SCAN+rVV10": -3.3, "r²SCAN": -1.0, "PBEsol": -2.7, "LDA": -4.8, "HSE06": 0.2, "methods_agree_on_the_sign": "too close to tell"}, "the tetragonal (P4₂/nmc) phase's energy over the polar phase's, in meV per formula unit": {"r²SCAN+rVV10": -43.6, "r²SCAN": -46.9, "PBEsol": -40.3, "LDA": -33.0, "HSE06": -49.5, "methods_agree_on_the_sign": "yes"}, "the non-polar orthorhombic (Pbcn) phase's energy over the polar phase's, in meV per formula unit": {"r²SCAN+rVV10": -33.9, "r²SCAN": -29.1, "PBEsol": -32.9, "HSE06": -27.2, "methods_agree_on_the_sign": "yes among these, but there is no value in LDA"}, "the polar phase's gap, in eV": {"r²SCAN+rVV10": -3.19, "r²SCAN": -3.08, "PBEsol": -2.81, "LDA": -2.9, "HSE06": -3.38, "methods_agree_on_the_sign": "yes"}, "the polar phase's last filled and first empty levels, in eV": {"HSE06": [0.38, -3.01]}}, "phases": {"polar orthorhombic (Pca2₁)": {"search": "PET-MAD relaxed 51 starts, of which 51 kept this phase, and r²SCAN+rVV10 refined 2.", "r²SCAN+rVV10": {"a_b_c_A": [5.256, 5.044, 5.072], "volume_per_cation_site_A3": 33.62, "by_element": {"Ba": {"coordination": 6.9, "bond_A": 2.481, "bader_charge_e": 1.54}, "Hf": {"coordination": 6.6, "bond_A": 2.13, "bader_charge_e": 2.73}, "Mo": {"coordination": 6.0, "bond_A": 1.962, "bader_charge_e": 2.84}, "O": {"coordination": 3.3, "bond_A": 2.121, "bader_charge_e": -1.35}}, "mean_anion_shifts_from_fluorite_A": {"tetragonal_along_a": 0.357, "polar_along_c": 0.283, "antipolar_along_c": 0.285}, "rms_shift_from_the_pure_phase_A": 0.12}, "r²SCAN": {"a_b_c_A": [5.28, 5.056, 5.089]}, "PBEsol": {"a_b_c_A": [5.252, 5.043, 5.07]}, "LDA": {"a_b_c_A": [5.201, 5.003, 5.024]}, "gap_eV": {"r²SCAN+rVV10": 1.79, "r²SCAN": 1.9, "PBEsol": 1.57, "LDA": 1.47, "HSE06": 2.76}}, "monoclinic (P2₁/c)": {"search": "PET-MAD relaxed 51 starts, of which 51 kept this phase, and r²SCAN+rVV10 refined 5.", "r²SCAN+rVV10": {"a_b_c_A": [5.248, 5.11, 5.207], "angles_deg": [90.0, 90.0, 98.8], "volume_per_cation_site_A3": 34.5, "by_element": {"Ba": {"coordination": 6.6, "bond_A": 2.47, "bader_charge_e": 1.53}, "Hf": {"coordination": 6.7, "bond_A": 2.127, "bader_charge_e": 2.72}, "Mo": {"coordination": 6.0, "bond_A": 1.964, "bader_charge_e": 2.84}, "O": {"coordination": 3.3, "bond_A": 2.121, "bader_charge_e": -1.34}}}, "r²SCAN": {"a_b_c_A": [5.295, 5.139, 5.205], "angles_deg": [90.0, 90.0, 99.1]}, "PBEsol": {"a_b_c_A": [5.264, 5.119, 5.199], "angles_deg": [90.0, 90.0, 99.2]}, "LDA": {"a_b_c_A": [5.201, 5.066, 5.164], "angles_deg": [90.0, 90.0, 99.1]}, "gap_eV": {"r²SCAN+rVV10": 1.57, "r²SCAN": 1.59, "PBEsol": 1.35, "LDA": 1.33, "HSE06": 2.53}, "last_filled_and_first_empty_levels'_shifts_from_the_polar_phase_eV": {"HSE06": [0.06, -0.16]}}, "antipolar orthorhombic (Pbca)": {"search": "PET-MAD relaxed 51 starts, of which 51 kept this phase, and r²SCAN+rVV10 refined 2.", "r²SCAN+rVV10": {"a_b_c_A": [5.235, 5.013, 5.07], "volume_per_cation_site_A3": 33.26, "by_element": {"Ba": {"coordination": 7.0, "bond_A": 2.497, "bader_charge_e": 1.53}, "Hf": {"coordination": 6.7, "bond_A": 2.134, "bader_charge_e": 2.73}, "Mo": {"coordination": 6.3, "bond_A": 1.973, "bader_charge_e": 2.85}, "O": {"coordination": 3.3, "bond_A": 2.124, "bader_charge_e": -1.35}}}, "r²SCAN": {"a_b_c_A": [5.245, 5.028, 5.087]}, "PBEsol": {"a_b_c_A": [5.232, 5.012, 5.068]}, "LDA": {"a_b_c_A": [5.191, 4.969, 5.021]}, "gap_eV": {"r²SCAN+rVV10": 1.64, "r²SCAN": 1.64, "PBEsol": 1.41, "LDA": 1.39, "HSE06": 2.62}, "last_filled_and_first_empty_levels'_shifts_from_the_polar_phase_eV": {"HSE06": [0.11, -0.02]}}, "tetragonal (P4₂/nmc)": {"search": "PET-MAD relaxed 83 starts, of which 74 kept this phase, and r²SCAN+rVV10 refined 8.", "r²SCAN+rVV10": {"a_b_c_A": [5.222, 5.087, 5.078], "volume_per_cation_site_A3": 33.72, "by_element": {"Ba": {"coordination": 7.9, "bond_A": 2.527, "bader_charge_e": 1.53}, "Hf": {"coordination": 6.5, "bond_A": 2.131, "bader_charge_e": 2.73}, "Mo": {"coordination": 4.0, "bond_A": 1.79, "bader_charge_e": 2.8}, "O": {"coordination": 3.1, "bond_A": 2.114, "bader_charge_e": -1.35}}, "rms_shift_from_the_pure_phase_A": 0.23, "share_of_Hf_and_Zr_with_eight_bonds_of_those_that_vacancies_allow": 0.73}, "r²SCAN": {"a_b_c_A": [5.255, 5.098, 5.091]}, "PBEsol": {"a_b_c_A": [5.213, 5.086, 5.077]}, "LDA": {"a_b_c_A": [5.143, 5.047, 5.033]}, "gap_eV": {"r²SCAN+rVV10": 2.56, "r²SCAN": 2.57, "PBEsol": 2.29, "LDA": 2.22, "HSE06": 3.57}, "last_filled_and_first_empty_levels'_shifts_from_the_polar_phase_eV": {"HSE06": [-0.3, 0.51]}}, "non-polar orthorhombic (Pbcn)": {"search": "PET-MAD relaxed 51 starts, of which 51 kept this phase, and r²SCAN+rVV10 refined 2.", "r²SCAN+rVV10": {"a_b_c_A": [5.705, 4.927, 5.207], "volume_per_cation_site_A3": 36.6, "by_element": {"Ba": {"coordination": 6.8, "bond_A": 2.54, "bader_charge_e": 1.56}, "Hf": {"coordination": 5.8, "bond_A": 2.082, "bader_charge_e": 2.73}, "Mo": {"coordination": 5.3, "bond_A": 1.898, "bader_charge_e": 2.89}, "O": {"coordination": 2.8, "bond_A": 2.071, "bader_charge_e": -1.35}}}, "r²SCAN": {"a_b_c_A": [5.749, 4.923, 5.233]}, "PBEsol": {"a_b_c_A": [5.715, 4.925, 5.207]}, "gap_eV": {"r²SCAN+rVV10": 2.46, "r²SCAN": 2.44, "PBEsol": 2.2, "HSE06": 3.48}, "last_filled_and_first_empty_levels'_shifts_from_the_polar_phase_eV": {"HSE06": [-0.41, 0.31]}}}, "r²SCAN+rVV10_structure_of_the_polar_phase": {"cell_A": [[10.512, 0.0, 0.0], [0.0, 10.088, 0.0], [0.0, 0.0, 10.144]], "fractional_positions": {"Ba": "0.0064 0.9987 0.0009", "Hf": "0.0185 0.0088 0.4997; 0.9837 0.2446 0.2533; 0.9857 0.2410 0.7508; 0.0139 0.5092 0.9989; 0.0159 0.5095 0.4998; 0.9789 0.7448 0.2579; 0.9833 0.7375 0.7440; 0.2357 0.0144 0.2542; 0.2360 0.0076 0.7452; 0.2629 0.2383 0.9914; 0.2662 0.2422 0.5014; 0.2339 0.5075 0.7520; 0.2740 0.7420 0.9952; 0.2663 0.7440 0.5026; 0.5157 0.0090 0.0008; 0.5170 0.0061 0.5003; 0.4899 0.2403 0.2540; 0.4842 0.2389 0.7512; 0.5171 0.5071 0.9981; 0.5174 0.5040 0.5023; 0.4832 0.7450 0.2470; 0.4870 0.7398 0.7478; 0.7346 0.0125 0.2494; 0.7333 0.0092 0.7504; 0.7640 0.2458 0.0030; 0.7694 0.2407 0.5031; 0.7316 0.5121 0.2514; 0.7346 0.5059 0.7475; 0.7651 0.7365 0.9963; 0.7631 0.7433 0.5023", "Mo": "0.2315 0.5136 0.2478", "O": "0.1432 0.1663 0.1382; 0.1181 0.1488 0.3786; 0.1327 0.1438 0.6211; 0.1355 0.1607 0.8615; 0.0717 0.4253 0.1956; 0.1886 0.4161 0.4195; 0.0692 0.4091 0.6753; 0.1855 0.4148 0.9354; 0.1457 0.6409 0.1311; 0.1157 0.6439 0.3740; 0.1365 0.6417 0.6236; 0.1173 0.6421 0.8754; 0.0758 0.9079 0.2222; 0.1933 0.9180 0.4456; 0.0664 0.9087 0.6820; 0.2054 0.8991 0.9123; 0.3840 0.1196 0.1256; 0.3691 0.1076 0.3766; 0.3849 0.1072 0.6234; 0.3708 0.1000 0.8743; 0.3117 0.3671 0.1933; 0.4341 0.3396 0.4310; 0.3165 0.3403 0.6798; 0.4302 0.3407 0.9307; 0.3814 0.6023 0.1274; 0.3528 0.6026 0.3661; 0.3852 0.6042 0.6204; 0.3710 0.6040 0.8719; 0.3211 0.8475 0.1732; 0.4347 0.8365 0.4269; 0.3234 0.8382 0.6768; 0.4464 0.8322 0.9328; 0.6296 0.1469 0.1257; 0.6177 0.1448 0.3757; 0.6347 0.1437 0.6248; 0.6102 0.1430 0.8765; 0.5646 0.4081 0.1778; 0.6840 0.4078 0.4285; 0.5670 0.4068 0.6783; 0.6790 0.4082 0.9270; 0.6306 0.6439 0.1260; 0.6084 0.6425 0.3760; 0.6339 0.6423 0.6250; 0.6204 0.6430 0.8735; 0.5679 0.9122 0.1823; 0.6836 0.9104 0.4293; 0.5667 0.9092 0.6778; 0.6881 0.9139 0.9327; 0.8667 0.1254 0.1414; 0.8695 0.1055 0.3799; 0.8866 0.1042 0.6253; 0.8486 0.1286 0.8629; 0.8235 0.3574 0.1773; 0.9356 0.3418 0.4310; 0.8203 0.3421 0.6760; 0.9420 0.3351 0.9387; 0.8861 0.6124 0.1239; 0.8618 0.6074 0.3751; 0.8829 0.6042 0.6215; 0.8676 0.5808 0.8729; 0.8212 0.8476 0.1745; 0.9335 0.8357 0.4380; 0.8142 0.8398 0.6772; 0.9214 0.8059 0.9133"}}, "notes_on_the_results": {"doubts": ["In LDA, the Pbcn phase relaxed to a structure nearer to the polar phase. It ended 0.12 Å rms from the pure polar phase, with 0 atoms over 0.7 Å from its sites, and 4% of the way to another variant of it."]}, "run_times": ["one phase's search with PET-MAD, and its r²SCAN+rVV10 relaxations in our DFT code, 20 runs (96 atoms): 157 to 998 s each on 8 vCPUs (AMD EPYC, AMD EPYC 9755, Intel Xeon, Intel Xeon 6975P-C).", "tighter r²SCAN+rVV10 relaxations of the phases in our DFT code, 15 runs (96 atoms): 69 to 146 s each on 8 vCPUs (AMD EPYC 9755).", "r²SCAN+rVV10 single points in our DFT code, with a search for lower electronic states and Bader charges (96 atoms): 2,722 s on 8 vCPUs (AMD EPYC 9755).", "the phases, bands and saddle relaxed again in r²SCAN, in our DFT code, with steps from PET-MAD (96 atoms): 3,955 s on 8 vCPUs (AMD EPYC 9755).", "tighter r²SCAN relaxations of the phases in our DFT code (96 atoms): 414 s on 8 vCPUs (AMD EPYC 9755).", "r²SCAN single points in our DFT code, with a search for lower electronic states (96 atoms): 1,519 s on 8 vCPUs (AMD EPYC 9755).", "the phases, bands and saddle relaxed again in PBEsol, in our DFT code, with steps from PET-MAD (96 atoms): 3,136 s on 8 vCPUs (AMD EPYC 9755).", "tighter PBEsol relaxations of the phases in our DFT code (96 atoms): 371 s on 8 vCPUs (AMD EPYC 9755).", "PBEsol single points in our DFT code, with a search for lower electronic states (96 atoms): 333 s on 8 vCPUs (AMD EPYC 9755).", "the phases, bands and saddle relaxed again in LDA, in our DFT code, with steps from PET-MAD (96 atoms): 3,502 s on 8 vCPUs (AMD EPYC 9755).", "tighter LDA relaxations of the phases in our DFT code (96 atoms): 289 s on 8 vCPUs (AMD EPYC 9755).", "LDA single points in our DFT code, with a search for lower electronic states (96 atoms): 207 s on 8 vCPUs (AMD EPYC 9755).", "HSE06 single points in our DFT code, with a search for lower electronic states, 2 runs (96 atoms): 83 to 100 s each on one H100.", "r²SCAN+rVV10 single points in our DFT code, with a search for lower electronic states, 3 runs (96 atoms): 218 to 358 s each on 8 vCPUs (AMD EPYC 9755)."]}